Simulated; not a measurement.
{"formula": "Y3NiRh", "space_group": "P2_1/m", "property": "Bader charges", "method": {"name": "r²SCAN, with Bader's analysis of the density", "program": "our DFT code", "known_error": "In our tests on over 100 crystals, our DFT code's and VASP's mean charges of an element differed by 0.01 e in the median, and by about 0.3 e at most, in perchlorates, where our DFT code's match a calculation with all the electrons."}, "notes": ["Sites are numbered by element in the order of the structure's list, and are given only where an element's atoms differ by 0.05 e or more.", "A Bader charge is not an oxidation state: in a salt it's usually smaller, and in an alloy it also counts how the atoms share the space.", "Our own script averages the atoms' charges, and gives any maximum of the density on a bond between two like atoms of a non-metal or metalloid to those atoms.", "Electrons between the atoms, as in an electride, count as an atom's unless the density has a maximum there."], "structure": {"cell": {"a": 7.392, "b": 3.965, "c": 8.311, "beta": 108.99}, "sites": [["Y", "2e", 0.0996, 0.25, 0.2416], ["Y", "2e", 0.3041, 0.25, 0.9296], ["Y", "2e", 0.6394, 0.25, 0.396], ["Ni", "2e", 0.0536, 0.25, 0.5794], ["Rh", "2e", 0.6335, 0.25, 0.8064]], "relaxed_in": "r²SCAN", "starting_structure": "a calculated one from the Alexandria database"}, "values": {"mean_charges_e": {"Y": 1.41, "Ni": -1.49, "Rh": -2.73}, "charges_of_unlike_sites_e": {"Y1": 1.4, "Y2": 1.3, "Y3": 1.52}, "mean_basin_volumes_Å3": {"Y": 18.3, "Ni": 23.1, "Rh": 37.1}}, "ground_state": {"method": "r²SCAN", "program": "our DFT code", "energy_above_hull_meV_per_atom": 37, "magnetic_order": "none"}, "run_times": {"this_property": ["Our DFT code, r²SCAN single point with Bader charges (10 atoms, 384 k-points): 19 s on 16 vCPUs (AMD EPYC)."]}}